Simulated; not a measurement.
{"formula": "Ta2Co2Zn", "space_group": "P4/mbm", "property": "relaxed structure and formation energy", "method": {"name": "r²SCAN", "program": "dft", "known_error": "On magnetic metals in our tests, it missed measured formation enthalpies by 0.08 eV per atom and volumes by 2% on average. Its competing phases and elements may have used any of our builds. Put on one zero, their energies agreed within 0.13 meV per atom in nine of ten, but about one magnetic run in fifty ended in another state."}, "notes": ["A learned potential took the relaxation's first steps, and DFT finished it. No distortion of lower symmetry was looked for, except any that an order of spins or orbitals brings, so the crystal may be unstable against one.", "The values with spin–orbit coupling rest on a further run, with no atom moved and the spins started along c. All the others leave it out.", "The hull is built from a list of measured and predicted phases of these elements, in the same method. Most of those were relaxed by a learned potential and then loosely by DFT, which in a few left the potential's cell as it was.", "In our tests the cohesive energies of 22 transition metals missed by 0.4 eV per atom on average, and a compound carries its elements' errors in proportion.", "The states at the Fermi level are averaged over about 0.1 eV.", "The formation energy is relative to bcc Ta, ferromagnetic fcc Co (lower in r²SCAN than its usual form) and hcp Zn.", "Our list of phases has no other structure of this formula, so none was compared.", "r²SCAN puts the magnetic metals Cr, Fe and Co too low in energy beside many of their compounds, so one that has been made can seem unstable, most of all where that element is among its competing phases. In our tests, the formation energies of CoSb, Co₂P, Zr₂Co, HfCo₂, FeGe, FeSi and Cr₃Si lay about 0.1 to 0.2 eV per atom above measured ones, but those of Pt's alloys with Cr or Fe (CrPt₃, FePt, FePt₃ and Fe₃Pt) lay about as far below.", "r²SCAN can give a metal moments that are too large, or that the real one lacks, and can choose the wrong order."], "structure": {"cell": {"a": 6.897, "c": 2.988}, "sites": [["Ta", "4g", 0.1695, 0.6695, 0], ["Co", "4h", 0.371, 0.871, 0.5], ["Zn", "2b", 0, 0, 0.5]], "relaxed_in": "r²SCAN", "before_relaxation": {"source": "a calculated one from the Alexandria database", "space_group": "P4/mbm", "cell": {"a": 6.922, "c": 3.017}, "sites": [["Ta", "4g", 0.1705, 0.6705, 0], ["Co", "4h", 0.3716, 0.8716, 0.5], ["Zn", "2b", 0, 0, 0.5]]}}, "values": {"formation_energy_eV_per_atom": -0.093, "energy_above_hull_meV_per_atom": 107, "cohesive_energy_eV_per_atom": 5.46, "band_gap_eV": 0.0, "states_at_fermi_level_per_eV_per_atom": 0.35, "unenhanced_sommerfeld_coefficient_mJ_per_K2_per_mol_of_atoms": 0.83, "density_g_per_cm3": 12.74, "volume_Å3_per_atom": 14.21, "magnetic_order": "antiferromagnetic", "kind_of_order_is_decided_in_this_method": true, "net_moment_μB_per_formula_unit": 0.0, "formation_energy_with_spin_orbit_eV_per_atom": -0.096, "band_gap_with_spin_orbit_eV": 0.0, "states_at_fermi_level_with_spin_orbit_per_eV_per_atom": 0.36, "dimensions_of_bonding": 3, "is_polar": false, "nearest_neighbours_Å": {"Ta–Co": 2.47, "Co–Zn": 2.71}, "neighbours": {"Ta": "6 Co (2 at 2.47 and 4 at 2.56 Å), 4 Zn at 2.97 Å and 2 Ta at 2.99 Å", "Co": "6 Ta (2 at 2.47 and 4 at 2.56 Å), 1 Co at 2.52 Å and 2 Zn at 2.71 Å", "Zn": "4 Co at 2.71 Å, 8 Ta at 2.97 Å and 2 Zn at 2.99 Å"}, "lowest_mixture_of_other_formulas": [{"formula": "TaCo", "space_group": "Pm-3m", "share_of_atoms": 0.533, "formation_energy_eV_per_atom": -0.207, "structure_is_from": "the Materials Project"}, {"formula": "TaCo2Zn", "space_group": "Fm-3m", "share_of_atoms": 0.267, "formation_energy_eV_per_atom": -0.216, "structure_is_from": "the Materials Project"}, {"formula": "TaZn2", "space_group": "P6_3/mmc", "share_of_atoms": 0.2, "formation_energy_eV_per_atom": -0.16, "structure_is_from": "the Materials Project"}], "energy_above_that_mixture_meV_per_atom": 107}, "run_times": {"relaxation_and_ground_state": ["The learned potential PET-OMat, first guess at the structure, which DFT may not use (10 atoms): 10 s on 4 vCPUs (AMD EPYC).", "r²SCAN single point, 8 runs (10 atoms): from 17 s (288 k-points, light settings) to 3.3 min (288 k-points, spin-polarised, light settings) on 4 vCPUs (Intel Xeon), summing to 7.8 min.", "r²SCAN single point, 4 runs (spin-polarised): from 12 s (10 atoms, 600 k-points) to 43 s (20 atoms, 160 k-points, light settings) on 16 vCPUs, summing to 1.7 min.", "r²SCAN relaxation, 2 runs (10 atoms, spin-polarised): 19 s (252 k-points, 6 steps) and 33 s (256 k-points, 5 steps) on 16 vCPUs (Intel Xeon).", "r²SCAN single point, 4 runs (20 atoms, 160 k-points, spin-polarised, light settings): 22 to 83 s each on 16 vCPUs, summing to 3.5 min.", "r²SCAN single point with band energies (10 atoms, 600 k-points, bands at 265 k-points, spin-polarised): 19 s on 16 vCPUs (AMD EPYC).", "r²SCAN single point with density of states (10 atoms, 250 k-points, 2,000-point k-mesh for the density of states, spin-polarised): 11 s on 16 vCPUs (AMD EPYC).", "r²SCAN+SOC single point with density of states (10 atoms, 250 k-points, 2,000-point k-mesh for the density of states): 71 s on 16 vCPUs (Intel Xeon).", "Together these used 2.6 vCPU-hours."]}}